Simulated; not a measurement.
{"formula": "Cu2HgSnTeS3", "space_group": "Cm", "property": "effective masses", "method": {"name": "HSE06 with spin–orbit coupling and without phonons, as the bare bands' conductivity masses, averaged over each edge's carriers at 300 K", "program": "dft"}, "notes": ["The remaining notes are on the crystal's structure and ground state.", "r²SCAN puts Cu's and Ag's filled d levels too high, so such a compound's gap is typically 0.6 to 1.1 eV too narrow, and can close."], "caution": "Some of these results are doubtful; see the notes after them.", "values": {"electron_mass_mₑ": 0.11, "electron_mass_in_the_lightest_direction_mₑ": 0.097, "electron_mass_in_the_heaviest_direction_mₑ": 0.13, "electron_density_of_states_mass_mₑ": 0.1, "effective_density_of_conduction_states_at_300_K_per_cm3": 8.4e+17, "hole_mass_mₑ": 0.59, "hole_mass_in_the_lightest_direction_mₑ": 0.29, "hole_mass_in_the_heaviest_direction_mₑ": 3.1, "hole_density_of_states_mass_mₑ": 0.72, "effective_density_of_valence_states_at_300_K_per_cm3": 1.5e+19}, "structure": {"cell": {"a": 8.133, "b": 8.127, "c": 6.918, "beta": 125.11}, "sites": [["Cu", "4b", 0, 0.2234, 0], ["Hg", "2a", 0.4889, 0, 0.4655], ["Sn", "2a", 0.9668, 0, 0.4674], ["Te", "2a", 0.3774, 0, 0.7744], ["S", "2a", 0.8794, 0, 0.7538], ["S", "4b", 0.3453, 0.2612, 0.1969]], "relaxed_in": "r²SCAN", "starting_structure": "a calculated one from the Open Quantum Materials Database"}, "ground_state": {"method": "r²SCAN", "program": "dft", "energy_above_hull_meV_per_atom": 70, "magnetic_order": "none"}, "notes_on_the_results": {"notes": ["Electrons at 300 K, from the DFT code's levels in HSE06, with spin–orbit coupling. The sums are on a k-mesh of 64,736 points, calculated only where there are carriers. HSE06's levels were found at 113 distinct points, and give a gap of 0.49 eV. The electrons lie in one valley at Γ.", "Over all their valleys, the conductivity mass is 0.097 mₑ at 6° from the normal to the ab plane, 0.12 along b and 0.13 at 6° from a, with a harmonic mean of 0.11. The density-of-states mass is 0.10 mₑ, and so the complexity factor is 0.9, which is that mass over the conductivity mass's harmonic mean in all three directions, both unrounded, to the power 3/2. Among the calculated states within 0.1 eV of the edge, the next band lies at least 2.30 eV higher at the same wavevector.", "By our limits, HSE06 was made self-consistent on a thinned k-mesh here. In our tests such a mesh left light masses up to 7% off where the direct gap was under 0.8 eV.", "The least direct gap is only 0.49 eV. Light masses often go nearly as that gap, and then share HSE06's error in it. Their mean at 300 K can be well above the mass at the edge itself.", "Holes at 300 K, from the DFT code's levels in HSE06, with spin–orbit coupling. The sums are on a k-mesh of 11,264 points, calculated only where there are carriers. HSE06's levels were found at 481 distinct points, and give a gap of 0.49 eV. The holes lie in one valley at Γ.", "Over all their valleys, the conductivity mass is 0.29 mₑ along b, 0.81 at 4° from the normal to the ab plane and 3.12 at 4° from a, with a harmonic mean of 0.59. The density-of-states mass is 0.72 mₑ, and so the complexity factor is 1.3, which is that mass over the conductivity mass's harmonic mean in all three directions, both unrounded, to the power 3/2. Among the calculated states within 0.1 eV of the edge, the next band lies at least 0.08 eV lower at the same wavevector. At the centre of the edge's valley, the two are 0.12 eV apart."], "on_the_method": {"known_error": "We have no test on so narrow a gap, and in our tests on 15 crystals without moments and with gaps over 1 eV, HSE06's electron masses were typically 10% from the measured ones, while holes' are less sure."}}, "run_times": {"this_property": ["HSE06 single point with band energies, 2 runs (8 atoms, 75 k-points): 32 s (bands at 4 k-points) and 36 s (bands at 5 k-points) on 16 vCPUs (AMD EPYC).", "HSE06 single point (8 atoms, 75 k-points): 60 s on 16 vCPUs (AMD EPYC).", "r²SCAN single point with band energies, 2 runs (8 atoms, 32 k-points, bands at 89 k-points): 26 to 33 s each on 4 vCPUs (AMD EPYC).", "HSE06+SOC single point with band energies, 55 runs (8 atoms, 45 k-points): from 3.2 min (bands at 1 k-point) to 17 min (bands at 13 k-points) on 16 vCPUs, summing to 5.5 h.", "Together these used 89 vCPU-hours."]}}